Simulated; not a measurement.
{"formula": "Hf2Rh5As", "space_group": "Pbam", "property": "relaxed structure and formation energy", "method": {"name": "r²SCAN", "program": "dft", "known_error": "On alloys and other crystals with few anions or none in our tests, it missed measured formation enthalpies by 0.05 eV per atom and volumes by 1.5% on average. Its competing phases and elements may have used any of our builds. Put on one zero, their energies agreed within 0.13 meV per atom in nine of ten, but about one magnetic run in fifty ended in another state."}, "notes": ["A learned potential took the relaxation's first steps, and DFT finished it. No distortion of lower symmetry was looked for, except any that an order of spins or orbitals brings, so the crystal may be unstable against one.", "The values with spin–orbit coupling rest on a further run, with no atom moved. All the others leave it out.", "The hull is built from a list of measured and predicted phases of these elements, in the same method. Most of those were relaxed by a learned potential and then loosely by DFT, which in a few left the potential's cell as it was.", "In our tests the cohesive energies of 22 transition metals missed by 0.4 eV per atom on average, and a compound carries its elements' errors in proportion.", "A label such as Rh1 counts that element's sites, in the structure's order.", "The formation energy is relative to hcp Hf, fcc Rh and black As (not its usual form).", "Our list of phases has no other structure of this formula, so none was compared."], "caution": "Some of these results are doubtful; see the notes after them.", "values": {"formation_energy_eV_per_atom": -0.911, "energy_above_hull_meV_per_atom": 0, "cohesive_energy_eV_per_atom": 6.26, "band_gap_eV": 0.0, "states_at_fermi_level_per_eV_per_atom": 0.07, "unenhanced_sommerfeld_coefficient_mJ_per_K2_per_mol_of_atoms": 0.16, "density_g_per_cm3": 12.97, "volume_Å3_per_atom": 15.14, "magnetic_order": "none", "formation_energy_with_spin_orbit_eV_per_atom": -0.911, "band_gap_with_spin_orbit_eV": 0.0, "states_at_fermi_level_with_spin_orbit_per_eV_per_atom": 0.07, "dimensions_of_bonding": 3, "is_polar": false, "nearest_neighbours_Å": {"Rh–As": 2.54, "Hf–Rh": 2.7}, "neighbours": {"Hf": "10 Rh at 2.70 to 2.88 Å and 2 As at 3.12 Å", "Rh1": "4 Hf at 2.71 Å, 2 As at 2.79 Å and 6 Rh (2 at 2.81 and 4 at 2.90 Å)", "Rh2": "2 As at 2.54 Å, 4 Hf at 2.72 to 2.88 Å and 7 Rh at 2.88 to 3.09 Å", "Rh3": "1 As at 2.65 Å, 4 Hf (2 at 2.70 and 2 at 2.72 Å) and 7 Rh at 2.79 to 2.93 Å", "As": "8 Rh (4 at 2.54, 2 at 2.65 and 2 at 2.79 Å) and 4 Hf at 3.12 Å [distorted AsRh₈Hf₄ cuboctahedron]"}, "shortest_distances_of_other_pairs_Å": {"Hf–Hf": 3.63}, "lowest_mixture_of_other_formulas": [{"formula": "HfRh3", "space_group": "Pm-3m", "share_of_atoms": 0.625, "formation_energy_eV_per_atom": -0.779, "structure_is_from": "the Materials Project"}, {"formula": "HfRhAs", "space_group": "F-43m", "share_of_atoms": 0.281, "formation_energy_eV_per_atom": -1.073, "structure_is_from": "Alexandria"}, {"formula": "Rh2As", "space_group": "Fm-3m", "share_of_atoms": 0.094, "formation_energy_eV_per_atom": -0.525, "structure_is_from": "the Materials Project"}], "energy_above_that_mixture_meV_per_atom": -73}, "structure": {"cell": {"a": 5.573, "b": 10.812, "c": 4.021}, "sites": [["Hf", "4g", 0.1746, 0.1426, 0], ["Rh", "2b", 0, 0, 0.5], ["Rh", "4g", 0.1869, 0.3944, 0], ["Rh", "4h", 0.0684, 0.7429, 0.5], ["As", "2d", 0, 0.5, 0.5]], "relaxed_in": "r²SCAN", "before_relaxation": {"source": "a guess, made by putting other elements into another crystal's structure, and relaxing or resizing it with learned potentials", "space_group": "Pbam", "cell": {"a": 5.554, "b": 10.855, "c": 4.032}, "sites": [["Hf", "4g", 0.1755, 0.1425, 0], ["Rh", "2b", 0, 0, 0.5], ["Rh", "4g", 0.1862, 0.395, 0], ["Rh", "4h", 0.0658, 0.7429, 0.5], ["As", "2d", 0, 0.5, 0.5]]}}, "notes_on_the_results": {"notes": ["The states at the Fermi level are averaged over about 0.1 eV. Its bands overlap so little that this average may be what gives it most of them, so they and the Sommerfeld coefficient are only rough.", "The relaxed crystal is itself among the listed phases, one built by analogy with a form of Sc₂Rh₅As.", "No lower state came from starting with parallel spins.", "It has no gap, as the valence and conduction bands overlap, by at least 0.13 eV.", "With spin–orbit coupling it has no gap, as the valence and conduction bands overlap by at least 0.13 eV. Without it there is none, as they overlap by at least 0.13 eV. The two overlaps come from different k-points, so a change in them needn't all be the coupling's.", "Its bands, in r²SCAN, touch or overlap only slightly, and that functional can close a real gap."]}, "run_times": {"relaxation_and_ground_state": ["The learned potential PET-MAD, first guess at the structure, which DFT may not use (16 atoms): 16 s on 4 vCPUs (AMD EPYC).", "r²SCAN single point, 3 runs (16 atoms): from 25 s (40 k-points, spin-polarised) to 48 s (192 k-points) on 4 vCPUs (Intel Xeon), summing to 1.7 min.", "r²SCAN single point, 3 runs (16 atoms): from 14 s (140 k-points, spin-polarised, light settings) to 17 s (378 k-points) on 16 vCPUs, summing to 45 s.", "r²SCAN relaxation (16 atoms, 80 k-points, 6 steps): 10 s on 16 vCPUs (AMD EPYC).", "r²SCAN single point with band energies, 3 runs (16 atoms, 180 k-points): from 10 s (bands at 21 k-points) to 32 s (bands at 183 k-points) on 16 vCPUs, summing to 73 s.", "r²SCAN single point with density of states (16 atoms, 108 k-points, 864-point k-mesh for the density of states): 14 s on 16 vCPUs (Intel Xeon).", "r²SCAN+SOC single point with density of states (16 atoms, 108 k-points, 864-point k-mesh for the density of states): 1.8 min on 16 vCPUs (Intel Xeon).", "r²SCAN+SOC single point with band energies (16 atoms, 108 k-points, bands at 15 k-points): 42 s on 16 vCPUs (Intel Xeon).", "Together these used 86 vCPU-minutes."]}}